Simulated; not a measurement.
{"formula": "VBrCl2", "space_group": "P-1", "property": "Bader charges", "method": {"name": "r²SCAN+U+rVV10 (U = 1 eV on V), with Bader's analysis of the density", "program": "our DFT code", "known_error": "In our tests on over 100 crystals, our DFT code's and VASP's mean charges of an element differed by 0.01 e in the median, and by about 0.3 e at most, in perchlorates, where our DFT code's match a calculation with all the electrons."}, "notes": ["A Bader charge is not an oxidation state: in a salt it's usually smaller, and in an alloy it also counts how the atoms share the space.", "Our own script averages the atoms' charges, and gives any maximum of the density on a bond between two like atoms of a non-metal or metalloid to those atoms.", "The remaining notes are on the crystal's structure and ground state.", "In our tests on five chlorides and bromides, the gap in r²SCAN with a U was up to 1.5 eV too narrow.", "r²SCAN+U+rVV10 can choose the wrong magnetic order, or give one to a crystal that really has none.", "With a U, an order of the d orbitals can distort a crystal far more than it really does."], "structure": {"cell": {"a": 6, "b": 6.212, "c": 6.215, "alpha": 61.7, "beta": 89.79, "gamma": 88.79}, "sites": [["V", "1a", 0, 0, 0], ["V", "1d", 0.5, 0, 0], ["Br", "2i", 0.2459, 0.6787, 0.321], ["Cl", "2i", 0.2442, 0.2927, 0.0109], ["Cl", "2i", 0.2604, 0.9884, 0.7071]], "relaxed_in": "r²SCAN+U+rVV10 (U = 1 eV on V)", "starting_structure": "a calculated one from the Open Quantum Materials Database"}, "values": {"mean_charges_e": {"V": 1.71, "Br": -0.51, "Cl": -0.6}, "mean_basin_volumes_Å3": {"V": 9.4, "Br": 33.8, "Cl": 29.2}}, "ground_state": {"method": "r²SCAN+U+rVV10", "program": "our DFT code", "energy_above_hull_meV_per_atom": 38, "magnetic_order": "antiferromagnetic"}, "notes_on_the_results": {"notes": ["The remaining notes are on the crystal's structure and ground state.", "The crystal's relaxation began in space group Cmcm with 8 atoms in the primitive cell, and didn't keep that symmetry."]}, "run_times": {"this_property": ["Our DFT code, r²SCAN+U+rVV10 single point with Bader charges (16 atoms, 96 k-points, spin-polarised): 36 s on 16 vCPUs (AMD EPYC)."]}}